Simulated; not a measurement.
{"material": "amorphous Si₈₃Y₁₂La₅ oxynitride with 28% N", "family": "silicate, aluminate and oxynitride glasses", "design": {"Al": 0, "Mg": 0, "Sr": 0, "La": 5, "Y": 12, "Sc": 0, "Ta": 0, "Ti": 0, "nitrogen": 28}, "nominal_atomic_percent": {"Si": 30.97, "Y": 4.48, "La": 1.87, "O": 45.13, "N": 17.55}, "method": "A learned potential (a NEP fitted to r²SCAN) cooled 16 melts of about 400 atoms from 4138 K at 7 K/ps in LAMMPS. Anions were kept from pairing in the melts, and any percentage of N in the name is of the anions. The densities and neighbours are the potential's, at 300 K, over the 16 that stayed amorphous. The mean coordination counts the anions around a cation, which lie within 3.2 Å of La, 2.1 Å of Si and 3 Å of Y, or 0.1 Å more for nitrogen. The neighbours are counted in the same way. The rest are means over small cells, which the potential quenched faster. r²SCAN in the DFT code relaxed the atoms without spin, in a cell whose volume the potential had set, and HSE06 was run on the result. A gap lies between a cell's highest filled and lowest empty levels at Γ, so tail and defect states count. The formation energy is from the elements' crystals and O₂ and N₂ molecules, with no correction. The quench is many orders of magnitude faster than any real melt's, and the glass has no hydrogen or pores, so a deposited film may be denser or lighter. This composition may crystallise, unmix or lose nitrogen when it is really melted.", "check_against_measurements": {"summary": "This method's density was compared with 56 measurements on bulk silicate, aluminate and oxynitride glasses, of which 23 were new after the potential's last refit. It was 4% low on average and 11% low at worst, in the only glass with Ta, and a change between two glasses was off by 3.7% (root mean square). Only one glass had Ti, and every one with nitrogen also had Mg, Sr, Sc, Y or La. The number density is the same quantity over the known mean mass, so it has the same errors. No deposited film was compared, and nor was any gap, formation energy or coordination number.", "properties": {"density": {"bar": "met", "least_change_taken_as_resolved": "8%"}, "number density": {"bar": "met", "least_change_taken_as_resolved": "8%"}}}, "density_g_per_cm3": {"mean": 3.087, "standard_error": 0.012}, "atoms_per_nm3": {"mean": 74.484, "standard_error": 0.216}, "mean_coordination": {"mean": 4.399, "standard_error": 0.011}, "formation_energy_ev_per_atom": {"mean": -2.443, "standard_error": 0.015}, "r2scan_gap_ev": {"mean": 3.498, "standard_error": 0.193}, "hse06_gap_ev": {"mean": 4.629, "standard_error": 0.171}, "each_glass_density_g_per_cm3": [3.155, 3.077, 3.069, 3.015, 3.046, 3.094, 3.118, 3.195, 3.127, 3.043, 3.059, 3.076, 3.022, 3.133, 3.061, 3.104], "neighbours": {"La": {"O": {"number": 5.375, "distance_angstrom": 2.6}, "N": {"number": 1.475, "distance_angstrom": 2.677}}, "Si": {"O": {"number": 2.522, "distance_angstrom": 1.643}, "N": {"number": 1.48, "distance_angstrom": 1.726}}, "Y": {"O": {"number": 4.631, "distance_angstrom": 2.375}, "N": {"number": 1.488, "distance_angstrom": 2.462}}}, "small_cells": {"asked": 6, "relaxed": 6, "with_hse06": 6, "whose_relaxation_ended_early": 0, "with_crystalline_order": 0}, "run_times": ["a learned potential's quench at 7 K/ps in LAMMPS, 4 melts to a run, 4 runs (397 to 402 atoms): 4,838 to 4,909 s each on 4 vCPUs (AMD EPYC).", "a learned potential's quench of 6 small cells in LAMMPS (80 atoms): 292 s on 4 vCPUs (AMD EPYC).", "r²SCAN relaxation, 6 runs (78 to 81 atoms): 20 to 56 s each on 16 vCPUs (AMD EPYC, Intel Xeon).", "r²SCAN single point, 6 runs (78 to 81 atoms): 5 to 23 s each on 16 vCPUs (AMD EPYC, Intel Xeon).", "HSE06 single point, 6 runs (78 to 81 atoms): 11 to 23 s each on 16 vCPUs (AMD EPYC, Intel Xeon)."]}